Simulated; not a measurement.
{"formula": "VBO3", "space_group": "R-3c", "property": "relaxed structure and ground state", "method": {"name": "r²SCAN0", "program": "dft", "in_general": "The crystal is relaxed with density functional theory in a plane-wave PAW code, using r²SCAN0, a hybrid of r²SCAN with a quarter of exact exchange, with spin. DFT starts from a learned potential's guess (PET-MAD or PET-OMat) where that lies near the starting structure, and from the starting structure too where the guess goes far. A few collinear magnetic orders are tried wherever a moment survives, and the relaxation keeps the starting symmetry unless such an order lowers it. All this is at 0 K, for perfectly ordered crystals, without zero-point energy, spin–orbit coupling, a Hubbard U or long-range dispersion forces. Here r²SCAN relaxes each crystal first and searches its magnetic orders. r²SCAN0 then relaxes it again on a coarser k-mesh, and its energy is corrected to the usual mesh by the change that r²SCAN shows between the two. In HSE06, where we tested it, that leaves an error of about 2 meV per atom in an insulator, and up to 20 in a metal. Where both functionals give a crystal no moments and a gap of over 0.15 eV, and r²SCAN shows that the coarser mesh displaces its structure, that is corrected in the same way."}, "structure": {"cell": {"a": 4.6, "c": 14.476}, "sites": [["V", "6b", 0, 0, 0], ["B", "6a", 0, 0, 0.25], ["O", "18e", 0.2977, 0, 0.25]], "relaxed_in": "r²SCAN0", "starting_structure": "a measured one from the Crystallography Open Database", "before_relaxation": {"space_group": "R-3c", "cell": {"a": 4.62, "c": 14.509}, "sites": [["V", "6b", 0, 0, 0], ["B", "6a", 0, 0, 0.25], ["O", "18e", 0.3003, 0, 0.25]]}}, "values": {"volume_Å3_per_atom": 8.84, "density_g_per_cm3": 4.12, "formation_energy_eV_per_atom": -2.938, "band_gap_eV": 4.19, "least_direct_gap_eV": 4.3, "magnetic_order": "ferromagnetic", "net_spin_moment_μB_per_formula_unit": 2.0, "largest_atomic_spin_moment_μB": 1.61}, "measured": ["Measured at an unlisted temperature: a = 4.620 Å and c = 14.509 Å (Huppertz and Haberer, Zeitschrift für Naturforschung B 63, 713, 2008; COD 7209472). That crystal was made under high pressure. The relaxed volume is 1.1% smaller. In the measured cell, the relaxed fractional coordinates put every atom within 0.02 Å of its measured place."], "notes_on_the_results": {"notes": ["Relaxed VBO₃: space group R-3c, 10 atoms in the primitive cell, 8.84 Å³ per atom, 4.12 g/cm³", "Neighbours: V has 6 O at 2.02 Å [VO₆ octahedron]. B has 3 O at 1.37 Å. O has 1 B at 1.37 Å and 2 V at 2.02 Å. The shortest V–V distance is 3.59 Å.", "Formation energy: −2.938 eV per atom, from bcc V (space group Im-3m, ferromagnetic in the lowest state that our search found in r²SCAN0, unlike the real metal), α-rhombohedral B (space group R-3m) and O₂ molecules.", "Magnetism: ferromagnetic, with a net moment of 2.00 μB per formula unit (μ₀M = 0.527 T). The moments within atomic spheres, whose radii are about 0.4 of each atom's shortest bond and so grow with it, are V 1.61 μB. r²SCAN searched the magnetic orders from eight collinear starts, and its best with opposed spins was then relaxed in r²SCAN0 too. In r²SCAN0 that lies 2.9 meV per V above parallel spins. In r²SCAN itself, the best order with opposed spins lies 11.0 meV per V above parallel spins.", "r²SCAN had relaxed the crystal to 8.95 Å³ per atom.", "Band gap (r²SCAN0): 4.19 eV, indirect, from a point near k = (0, 0.33, 0.67) to Γ. Both edges belong to the majority spin. The least direct gap within one spin is 4.30 eV, at Γ. On this structure r²SCAN's gap is 0.34 eV, from a point near k = (0, 0.24, 0.67) to Γ, and its least direct gap within one spin is 0.41 eV. Here k is in the reciprocal axes of the conventional cell."]}, "run_times": {"this_calculation": ["The learned potential PET-OMat, first guess at the structure, which DFT may not use (10 atoms): 8 s on 4 vCPUs (AMD EPYC).", "r²SCAN single point, 12 runs: from 5 s (10 atoms, 100 k-points, spin-polarised) to 20 s (10 atoms, 448 k-points, spin-polarised) on 4 vCPUs, summing to 1.9 min.", "r²SCAN single point, 7 runs (spin-polarised): from 6 s (20 atoms, 100 k-points, light settings) to 26 s (20 atoms, 224 k-points) on 16 vCPUs, summing to 1.8 min.", "r²SCAN relaxation, 2 runs (spin-polarised): 14 s (10 atoms, 200 k-points, 6 steps) and 14 s (20 atoms, 256 k-points, 5 steps) on 16 vCPUs.", "r²SCAN0 single point, 3 runs (spin-polarised): from 13 s (10 atoms, 108 k-points) to 60 s (20 atoms, 54 k-points) on 16 vCPUs, summing to 89 s.", "PBEsol+U single point, 4 runs (spin-polarised): from 5 s (10 atoms, 25 k-points) to 10 s (20 atoms, 18 k-points) on 4 vCPUs (Intel Xeon), summing to 27 s.", "PBEsol+U search for the lowest filling of the orbitals, 2 runs (spin-polarised, light settings): 16 s (10 atoms, 25 k-points) and 2.1 min (20 atoms, 18 k-points) on 4 vCPUs (Intel Xeon).", "r²SCAN0 single point, 2 runs (spin-polarised): 45 s (10 atoms, 108 k-points) and 1.9 min (20 atoms, 54 k-points) on 16 vCPUs (AMD EPYC).", "r²SCAN0 relaxation, 2 runs (spin-polarised, 6 steps): 32 s (10 atoms, 108 k-points) and 2.4 min (20 atoms, 54 k-points) on 16 vCPUs.", "r²SCAN single point with band energies (10 atoms, 448 k-points, bands at 166 k-points, spin-polarised): 15 s on 16 vCPUs (Intel Xeon).", "r²SCAN single point with band energies, 2 runs (10 atoms, 448 k-points, spin-polarised): 14 s (bands at 19 k-points) and 18 s (bands at 22 k-points) on 4 vCPUs (Intel Xeon).", "r²SCAN0 single point with band energies (10 atoms, 108 k-points, bands at 1 k-point, spin-polarised): 50 s on 16 vCPUs (Intel Xeon).", "Together these used 3.1 vCPU-hours."]}}